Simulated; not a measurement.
{"material": "amorphous SiO₂/largely crystalline HfO₂ with an oxide layer of 75% Mo and 25% Sc", "family": "dipole layers between amorphous silica and largely crystalline hafnia", "design": {"dopant": "Sc", "codopant": "Mo", "share": 75}, "added_cations_1e14_per_cm2": {"Mo": 5.44, "Sc": 1.81}, "method": "Learned potentials made this structure. NEP89 quenched the two films, and PET-MAD relaxed them, and then, with every mass set to 25 u, melted the middle of the stack at 5000 K, held it at 3200 K for 4.5 ps, cooled it to 1400 K in 9 ps and then to 100 K, and relaxed it. r²SCAN at 500 eV (PAW, Γ point, dipole correction) then relaxed it for up to 12 steps, towards 0.12 eV/Å. Atoms tagged 0 stayed where the potentials put them, and those tagged 2 moved as one body. The undoped stacks' and crystalline oxides' values were calculated beforehand in the DFT code, with the same PAW files. A threshold shift is the vacuum step of a blank, which is the same stack with a layer of HfO₂, less this stack's.", "check_against_measurements": "This method missed its check: for six elements, differences between mean shifts were 0.32 V off, where 0.25 was allowed and predicting no change gives 0.44. That supports a large change's direction, and not its size. The other quantities are unchecked. No measured shift was compared for Mo. Measured with Sc alone, in other stacks: −0.05 V for a whole film of its oxide, with fixed charge taken out (Adachi et al., ECS Transactions 11(4), 157, 2007).", "limits": "There is no silicon channel, gate metal or fixed charge, and the layer was put at the interface by hand. The potentials have no explicit long-range electrostatics. PET-MAD's energies favour large dipoles more than r²SCAN's do, so it probably exaggerates differences between layers. The slab's free faces can set its gap. The melt's height is fixed by an assumed volume for each oxide, which the added thickness mostly repeats.", "note": "This is one small glass. Its step scatters from glass to glass by 0.6 to 1.2 V, depending on the layer, so only the mean of many is a prediction. A state's shares are as the DFT code divides it among the atoms, and another division would give other shares.", "zero_of_the_shifts": "The blank only adds HfO₂ to HfO₂, which should shift nothing, yet its vacuum step lies 0.26 ± 0.05 V from that of the stack with no layer, for an unknown cause. So the zero of these shifts is unsure by about that much, and those from the blank were mostly more negative than the measured ones. This layer's mean shift is negative from the blank and positive from the stack with no layer, so the calculation doesn't show which way it moves a threshold.", "threshold_shift_of_all_cells_V": {"mean": -0.142, "standard_error": 0.07, "cells": 127, "mean_from_the_stack_with_no_layer": 0.121}, "r2SCAN": {"vacuum_step_hafnia_less_silica_eV": -1.847, "slab_gap_eV": 1.675, "highest_filled_state_shares": {"Si": 0.0, "O": 0.96, "Hf": 0.04, "Sc": 0.0, "Mo": 0.0}, "lowest_empty_state_shares": {"Si": 0.0, "O": 0.37, "Hf": 0.03, "Sc": 0.01, "Mo": 0.59}, "threshold_shift_V": -0.085, "largest_force_left_eV_per_angstrom": 0.065, "dopants": {"Mo": {"effective_coordination_number": 4.24, "oxygen_bond_angstrom": 1.81, "share_of_its_oxygens_on_Si": 0.15, "share_of_its_oxygens_on_Hf": 0.5}, "Sc": {"effective_coordination_number": 4.53, "oxygen_bond_angstrom": 2.074, "share_of_its_oxygens_on_Si": 0.4, "share_of_its_oxygens_on_Hf": 0.1}}, "Si_O_Si_bridges": 43, "oxygens_on_one_Si": 10, "O_O_bonds": 0}, "structure_from_the_learned_potentials": {"cell_angstrom": [10.5, 10.5, 30.0], "elements": "Si O O O O Si Si O O O Si O Si O O Si Si O Si Si O O O O O O O Si O O Si O O O O O O O Si O Si Si O O Si O Si O O O O Si O O O O Si O O O Si O O Si O O Si O O Si Si Si O Hf Hf O O O O O O O O Hf O Hf O O O O O Hf O Hf O Hf O O O O O Hf Hf O O Hf Hf O O O O O Hf Hf O O O O Hf Hf O O O O Hf Hf O O O O Hf Hf O O Hf Hf O Hf Hf O O O Hf O O O O O O O Sc O O O Mo O O Mo O O O O Sc Mo O O Mo O O O Mo O Mo", "tags": "00000101101101110010101010110010110000110110010101101101111000011010010022122212111111222121212112212111221211122211112212211211122222211221221111111111111111111111111111111", "positions_angstrom": [[2.89, 8.423, 5.623], [7.888, 6.806, 5.972], [8.286, 2.009, 6.95], [9.665, 8.575, 5.475], [4.387, 8.602, 5.048], [7.322, 1.908, 13.153], [6.776, 9.222, 8.505], [4.359, 3.873, 9.35], [9.999, 1.634, 19.412], [8.072, 8.752, 7.641], [8.053, 7.67, 13.001], [10.36, 6.191, 10.284], [1.938, 3.24, 6.69], [7.243, 0.058, 9.324], [7.547, 6.074, 13.076], [9.335, 5.13, 9.638], [1.843, 8.073, 8.164], [3.144, 2.26, 6.211], [7.146, 4.938, 11.972], [1.388, 6.0, 6.165], [5.944, 2.146, 10.364], [4.971, 0.527, 5.458], [1.693, 6.997, 11.923], [1.742, 9.541, 5.266], [10.035, 3.674, 9.509], [8.966, 5.626, 8.16], [8.03, 5.031, 10.618], [2.978, 4.038, 15.338], [0.643, 9.047, 7.623], [0.4, 2.81, 6.386], [0.734, 2.636, 9.168], [2.182, 4.626, 5.927], [5.574, 4.921, 11.556], [10.122, 5.773, 20.364], [7.006, 9.18, 5.213], [5.868, 2.868, 5.902], [1.496, 6.551, 7.697], [10.315, 5.756, 5.868], [2.869, 7.4, 10.889], [6.107, 8.22, 9.614], [8.16, 8.385, 6.047], [6.598, 0.71, 10.66], [3.186, 1.29, 12.398], [10.125, 0.452, 5.996], [8.85, 5.644, 6.536], [1.437, 2.138, 10.518], [0.329, 9.528, 6.085], [2.18, 8.289, 9.714], [4.987, 1.571, 7.962], [5.432, 10.235, 11.172], [3.594, 6.158, 10.152], [9.874, 1.693, 6.967], [8.531, 1.601, 14.193], [4.151, 8.106, 11.604], [2.157, 7.042, 5.188], [6.858, 8.266, 12.076], [5.61, 8.63, 11.131], [2.984, 4.085, 11.474], [9.552, 7.581, 12.352], [5.635, 9.435, 7.378], [4.702, 1.822, 6.369], [6.578, 3.609, 8.264], [3.113, 8.473, 7.24], [0.149, 6.465, 11.868], [5.872, 1.669, 13.771], [1.97, 3.516, 8.275], [4.19, 4.766, 10.669], [10.328, 1.296, 8.452], [8.047, 4.34, 6.072], [5.428, 2.762, 8.98], [7.188, 3.207, 6.794], [5.518, 9.542, 5.765], [3.415, 2.154, 23.124], [10.414, 0.684, 24.518], [2.95, 6.374, 17.579], [6.91, 2.153, 23.129], [5.159, 4.641, 24.894], [5.165, 7.082, 24.945], [5.108, 8.604, 21.326], [5.166, 9.89, 24.89], [0.092, 10.183, 15.818], [4.31, 7.591, 18.392], [9.0, 8.777, 21.188], [3.419, 0.649, 20.971], [5.265, 9.774, 15.874], [10.345, 3.879, 20.35], [10.411, 4.682, 22.937], [10.409, 7.405, 23.132], [10.42, 9.933, 22.933], [8.129, 0.657, 20.834], [1.667, 9.888, 24.888], [3.391, 7.866, 20.378], [3.412, 4.682, 22.939], [3.51, 4.235, 20.667], [10.412, 2.156, 23.131], [6.866, 2.285, 20.804], [1.445, 0.988, 17.594], [3.412, 7.403, 23.135], [8.66, 4.641, 24.893], [1.008, 3.519, 18.59], [6.917, 7.401, 23.126], [2.916, 2.599, 17.85], [0.07, 7.602, 20.036], [1.582, 8.389, 21.292], [1.666, 1.829, 24.941], [3.415, 0.683, 24.516], [4.623, 9.538, 17.741], [8.658, 7.086, 24.952], [9.464, 7.581, 18.262], [1.634, 8.664, 14.064], [8.648, 3.231, 21.257], [3.418, 9.928, 22.934], [6.913, 5.935, 24.521], [8.661, 3.271, 23.42], [5.222, 3.389, 21.321], [3.396, 2.272, 19.771], [3.997, 6.075, 20.677], [1.48, 0.824, 21.227], [6.911, 0.686, 24.52], [8.662, 8.521, 23.417], [5.554, 0.728, 20.914], [1.66, 4.638, 24.893], [8.666, 9.894, 24.885], [7.142, 4.113, 16.329], [4.83, 1.13, 15.415], [1.662, 8.519, 23.417], [4.124, 0.993, 17.442], [0.824, 5.926, 17.106], [0.592, 2.265, 13.094], [5.16, 1.834, 24.947], [5.162, 3.273, 23.419], [5.165, 8.519, 23.418], [1.656, 7.08, 24.947], [6.913, 9.931, 22.936], [10.408, 5.934, 24.523], [6.826, 9.508, 20.754], [1.632, 3.69, 21.266], [1.663, 3.271, 23.417], [3.41, 5.933, 24.524], [6.412, 9.753, 18.691], [8.66, 1.834, 24.946], [6.914, 4.679, 22.938], [10.136, 0.138, 21.008], [6.764, 1.453, 16.386], [9.151, 4.235, 18.209], [1.696, 3.462, 16.263], [6.843, 2.784, 18.847], [3.225, 5.572, 15.738], [7.213, 7.685, 19.671], [3.402, 4.585, 18.484], [8.578, 10.306, 15.27], [0.058, 9.708, 19.218], [2.742, 3.593, 13.843], [4.094, 3.058, 16.053], [7.618, 2.777, 17.217], [6.987, 7.507, 16.851], [10.434, 5.084, 12.684], [7.814, 8.277, 18.1], [7.654, 1.008, 11.842], [9.359, 1.978, 16.927], [8.197, 8.687, 14.266], [2.644, 8.659, 16.684], [9.703, 3.562, 13.625], [0.084, 4.358, 17.099], [7.635, 3.522, 12.755], [9.806, 4.255, 15.494], [2.165, 2.6, 12.256], [3.447, 9.824, 19.529], [2.881, 0.511, 14.955], [8.65, 9.982, 17.368], [10.27, 0.592, 17.943], [1.83, 7.14, 19.112], [1.818, 9.641, 15.404]]}, "structure_after_r2SCAN": {"cell_angstrom": [10.5, 10.5, 30.0], "elements": "Si O O O O Si Si O O O Si O Si O O Si Si O Si Si O O O O O O O Si O O Si O O O O O O O Si O Si Si O O Si O Si O O O O Si O O O O Si O O O Si O O Si O O Si O O Si Si Si O Hf Hf O O O O O O O O Hf O Hf O O O O O Hf O Hf O Hf O O O O O Hf Hf O O Hf Hf O O O O O Hf Hf O O O O Hf Hf O O O O Hf Hf O O O O Hf Hf O O Hf Hf O Hf Hf O O O Hf O O O O O O O Sc O O O Mo O O Mo O O O O Sc Mo O O Mo O O O Mo O Mo", "tags": "00000101101101110010101010110010110000110110010101101101111000011010010022122212111111222121212112212111221211122211112212211211122222211221221111111111111111111111111111111", "positions_angstrom": [[2.89, 8.423, 5.623], [7.888, 6.806, 5.972], [8.286, 2.009, 6.95], [9.665, 8.575, 5.475], [4.387, 8.602, 5.048], [7.33, 1.796, 13.213], [6.776, 9.222, 8.505], [4.353, 3.832, 9.372], [10.004, 1.114, 19.456], [8.072, 8.752, 7.641], [8.023, 7.601, 13.039], [10.322, 6.158, 10.328], [1.938, 3.24, 6.69], [7.245, 0.049, 9.329], [7.536, 5.998, 13.104], [9.322, 5.102, 9.64], [1.843, 8.073, 8.164], [3.144, 2.26, 6.211], [7.151, 4.853, 12.003], [1.388, 6.0, 6.165], [5.954, 2.118, 10.369], [4.971, 0.527, 5.458], [1.662, 6.958, 11.944], [1.742, 9.541, 5.266], [10.048, 3.659, 9.513], [8.966, 5.626, 8.16], [8.036, 4.939, 10.647], [3.026, 3.595, 15.418], [0.643, 9.047, 7.623], [0.4, 2.81, 6.386], [0.741, 2.624, 9.15], [2.182, 4.626, 5.927], [5.585, 4.863, 11.578], [10.188, 5.204, 20.354], [7.006, 9.18, 5.213], [5.868, 2.868, 5.902], [1.496, 6.551, 7.697], [10.315, 5.756, 5.868], [2.844, 7.339, 10.908], [6.12, 8.207, 9.611], [8.16, 8.385, 6.047], [6.601, 0.681, 10.671], [3.093, 0.979, 12.333], [10.125, 0.452, 5.996], [8.85, 5.644, 6.536], [1.476, 2.1, 10.478], [0.329, 9.528, 6.085], [2.185, 8.23, 9.72], [4.987, 1.571, 7.962], [5.448, 10.194, 11.19], [3.515, 6.036, 10.241], [9.874, 1.693, 6.967], [8.579, 1.499, 14.204], [4.15, 8.05, 11.574], [2.157, 7.042, 5.188], [6.844, 8.19, 12.09], [5.614, 8.586, 11.13], [3.101, 3.894, 11.606], [9.532, 7.518, 12.416], [5.635, 9.435, 7.378], [4.702, 1.822, 6.369], [6.578, 3.609, 8.264], [3.113, 8.473, 7.24], [0.123, 6.407, 11.914], [5.922, 1.465, 13.89], [1.97, 3.516, 8.275], [4.189, 4.671, 10.727], [10.328, 1.296, 8.452], [8.047, 4.34, 6.072], [5.442, 2.747, 8.986], [7.188, 3.207, 6.794], [5.518, 9.542, 5.765], [3.43, 1.612, 23.199], [10.429, 0.142, 24.592], [3.002, 5.853, 17.709], [6.926, 1.611, 23.203], [5.175, 4.099, 24.968], [5.181, 6.54, 25.019], [5.139, 8.066, 21.395], [5.182, 9.348, 24.965], [0.141, 9.853, 15.902], [4.336, 7.123, 18.455], [9.045, 8.221, 21.243], [3.439, 0.165, 21.058], [5.325, 9.375, 15.951], [10.387, 3.308, 20.43], [10.427, 4.139, 23.011], [10.424, 6.863, 23.206], [10.435, 9.39, 23.007], [8.16, 0.118, 20.932], [1.682, 9.346, 24.962], [3.4, 7.388, 20.444], [3.427, 4.14, 23.013], [3.536, 3.724, 20.767], [10.428, 1.614, 23.205], [6.889, 1.744, 20.89], [1.532, 0.482, 17.696], [3.428, 6.86, 23.209], [8.676, 4.099, 24.967], [1.021, 2.999, 18.662], [6.932, 6.859, 23.2], [2.954, 2.1, 17.93], [0.075, 7.059, 20.082], [1.579, 7.865, 21.361], [1.682, 1.287, 25.015], [3.43, 0.141, 24.59], [4.667, 9.085, 17.798], [8.674, 6.543, 25.026], [9.5, 7.064, 18.306], [1.724, 8.378, 14.158], [8.673, 2.695, 21.327], [3.434, 9.385, 23.008], [6.928, 5.393, 24.596], [8.676, 2.729, 23.494], [5.244, 2.856, 21.401], [3.412, 1.775, 19.856], [3.973, 5.577, 20.715], [1.487, 0.318, 21.3], [6.927, 0.144, 24.594], [8.677, 7.979, 23.491], [5.578, 0.199, 21.001], [1.675, 4.095, 24.967], [8.682, 9.352, 24.959], [7.019, 3.663, 16.496], [4.957, 0.752, 15.535], [1.677, 7.976, 23.491], [4.267, 0.576, 17.561], [0.856, 5.388, 17.21], [0.576, 2.151, 13.018], [5.176, 1.292, 25.021], [5.177, 2.731, 23.494], [5.181, 7.977, 23.492], [1.672, 6.538, 25.021], [6.928, 9.389, 23.01], [10.423, 5.391, 24.597], [6.846, 8.964, 20.813], [1.658, 3.165, 21.35], [1.679, 2.729, 23.491], [3.425, 5.391, 24.598], [6.465, 9.271, 18.749], [8.676, 1.292, 25.021], [6.929, 4.137, 23.012], [10.161, -0.409, 21.076], [6.994, 0.984, 16.403], [9.115, 3.636, 18.226], [1.728, 2.977, 16.32], [6.832, 2.239, 18.923], [3.234, 5.127, 15.847], [7.241, 7.187, 19.69], [3.406, 4.08, 18.591], [8.594, 10.203, 15.363], [0.114, 9.203, 19.259], [2.813, 3.18, 13.923], [4.134, 2.634, 16.169], [7.684, 2.393, 17.353], [7.048, 7.013, 16.88], [10.421, 5.026, 12.738], [7.863, 7.796, 18.126], [7.652, 0.957, 11.86], [9.443, 1.462, 16.968], [8.143, 8.607, 14.318], [2.704, 8.348, 16.758], [9.704, 3.432, 13.594], [0.133, 3.825, 17.145], [7.602, 3.431, 12.812], [9.826, 3.832, 15.56], [2.193, 2.381, 12.236], [3.488, 9.347, 19.617], [2.996, 0.193, 15.042], [8.728, 9.496, 17.44], [10.322, 0.079, 17.999], [1.843, 6.685, 19.158], [1.897, 9.352, 15.499]]}, "run_times": ["melt and quench of 2 cells with the learned potential PET-MAD, 64 runs (173 atoms): 3,276 to 6,754 s each on 4 vCPUs (AMD EPYC).", "r²SCAN relaxation, 128 runs (173 atoms): 110 to 1,056 s each on 16 vCPUs (AMD EPYC, Intel Xeon).", "HSE06 single point, 4 runs (173 atoms): 512 to 878 s each on 16 vCPUs (AMD EPYC, Intel Xeon)."]}